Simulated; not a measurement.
{"formula": "Cu2ZnSnS4", "space_group": "I-4", "property": "point defect", "of": {"defect": "Pm on Cu's site", "site": ["Cu", "2c", 0, 0.5, 0.25]}, "method": {"name": "HSE06 supercell at one k-point, with the atoms held where r²SCAN left them after a search in PBEsol, and corrected for its size, with the 4f electrons of Pm held in the core, as many as Pm³⁺ has", "program": "VASP 6.6.1, with our DFT code for the band gap and the permittivities, and pydefect 0.10.1 for the correction", "known_error": "This sort of defect wasn't checked systematically, but donors' levels deeper than 0.1 eV were 0.3 eV from measured ones on average, and anion vacancies' 0.5 eV; any level at which the 4f shell of Pm gains or loses an electron is missing, and so is any charge that needs one."}, "notes": ["VASP then ran HSE06 on three of the defect's structures and on the perfect cell, with the atoms held. Those are the states that were stable in r²SCAN or might become so, and the hybrid hasn't tested any other charge. The valence-band top is the perfect cell's highest level, moved by r²SCAN's step from its k-point to the true top, and the gap of 1.3 eV is HSE06's by our DFT code. These values leave out spin–orbit coupling, which hardly changes the ground state's gap.", "Only the nearest neighbours are listed, so longer bonds may be left out.", "The remaining notes are on the crystal's structure and ground state.", "r²SCAN puts Cu's and Ag's filled d levels too high, so such a compound's gap is typically 0.6 to 1.1 eV too narrow, and can close."], "caution": "Some of these results are doubtful; see the notes after them.", "structure": {"cell": {"a": 5.414, "c": 10.823}, "sites": [["Cu", "2a", 0, 0, 0], ["Cu", "2c", 0, 0.5, 0.25], ["Zn", "2b", 0, 0, 0.5], ["Sn", "2d", 0, 0.5, 0.75], ["S", "8g", 0.2422, 0.2642, 0.3791]], "relaxed_in": "r²SCAN", "starting_structure": "a measured one from the Crystallography Open Database"}, "values": {"host_band_gap_eV": 1.31, "stable_charges": null, "transition_levels": [{"charges": "+2/0", "above_valence_band_eV": null, "below_conduction_band_eV": null}]}, "ground_state": {"method": "r²SCAN", "program": "our DFT code", "energy_above_hull_meV_per_atom": 2, "magnetic_order": "none"}, "notes_on_the_results": {"notes": ["Charges from +2 to −2 were calculated, in a supercell of 48 atoms whose images lie 10.1 Å apart. There, at one mean-value k-point, away from Γ, VASP relaxed 17 defect structures with PBEsol, and then, with r²SCAN, the best at each charge that the defect held. A relaxation stops, often at its first step in the second functional, once it is predicted to gain under 4 meV more in the first or 8 meV in the second, and that gain is counted. One that runs out of steps may have up to 50 meV left. The size correction (after Kumagai and Oba) uses a static permittivity of 10.8 to 11.3 by axis, from our DFT code's perturbation theory with r²SCAN. That functional gives this crystal a direct gap of only 0.48 eV, so the permittivity is a rough one, from a coarse k-mesh that avoids the points of high symmetry. Of two sites it is on the one that is lowest at a charge of +2, by 0.05 eV in PBEsol. Its other charges were started only there, and on another site its levels may differ.", "As the Fermi level rises through the gap, the defect's charge seems to go from +2 to 0. (+2/0) isn't settled: at a charge of +1, the search for a trapped electron found only one that has at most a quarter of its orbital on any one atom, and whose depth this method can't give. Whatever that state's energy, the charges +2 and 0 cross 1.02 eV above the valence-band top and 0.29 eV below the conduction-band bottom. The charge of 0 may not be stable at all, since the state at a charge of +1 may lie lower. No negative state was found to be stable in the gap (though the crossing (0/−1) lies only 0.44 eV inside the conduction band).", "Counting from the valence-band top, the study from r²SCAN's energies, in the same gap, has (+2/0) unsettled at 0.98 eV.", "At a charge of +2, it has 4 S at 2.64 Å, where Cu had 4 S at 2.30 Å. At a charge of 0, it has 4 S at 2.61 to 2.76 Å and 1 Sn at 3.18 Å, where Cu had 4 S at 2.30 Å, and lies 0.5 Å off the site, and one S atom has moved 1.3 Å off its site.", "At a charge of −2 at least one starting structure didn't settle, or rearranged the whole cell, and is left out. The 4f electrons of Pm are held in the core, so any band edge, level or trapping that they would bring is left out."]}, "run_times": {"this_property": ["Our DFT code, HSE06 single point with band energies (8 atoms, 5×5×5 k-mesh, bands at 1 k-point): 61 s on 16 vCPUs (AMD EPYC).", "Our DFT code, r²SCAN single point with band energies (8 atoms, 128 k-points, bands at 4 k-points): 10 s on 4 vCPUs (AMD EPYC).", "Our DFT code, r²SCAN DFPT permittivity and Born charges with their ground state (8 atoms, 4×4×4 k-mesh): 4.4 min on 4 vCPUs (AMD EPYC).", "Our DFT code, r²SCAN DFPT Γ-point phonons with their ground state (8 atoms, 4×4×4 k-mesh): 4.3 min on 16 vCPUs (AMD EPYC).", "pydefect, finite-size charge corrections, 21 runs: 2 to 4 s each on 4 vCPUs, summing to 50 s.", "Its runs, timed or not, include those on the perfect crystal, and the semilocal search for the defect's structures."]}}